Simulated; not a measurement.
{"series": "Guests making the same hops into vacancies of amorphous TaN, in which only the guest changes", "guest": "Sb", "host": "amorphous TaN", "what": "One Sb atom on a site of Ta, hopping into a vacancy of that site's element beside it. A real glass needn't diffuse by vacancies, which can close up, above all when it's warm.", "method": "Plane-wave PAW DFT in our DFT code, in neutral cells at the host's own lattice, with a Gaussian smearing of 0.1 eV and no vibrational terms. r²SCAN relaxed the atoms to about 0.025 eV/Å, and ran climbing-image elastic bands to 0.06, at the one k-point (¼, ¼, ¼) and without the program's default test that a top has only one unstable direction. Its energies are single points with a search for lower electronic states, on a shifted 2×2×2 mesh, with a smooth cutoff centred on 510 eV, and are extrapolated to no smearing. PBEsol and RPBE have the same structures, scaled to the host's volume in that functional, with no relaxation or search of their own, so a very low barrier can come out negative. They start from r²SCAN's state, or for a foreign guest from V to Ni afresh, with a moment on it.", "search": "The learned potential PET-MAD-S 1.6 tried 24 random vacancies, each with up to three of its nearest like atoms. 23 stayed open at both ends of a hop with a barrier, and each took its easiest such hop. r²SCAN ran 12 of them for the host's own atom, and these are among those that it confirmed. So they aren't a fair sample of all its sites, and probably favour that atom over a guest. A guest starts from that atom's band. The potential also relaxed three bowed paths for it, and r²SCAN ran the lowest that went another way, if that was about as low. Other neighbours' hops, and the vacancy's way back round the guest, weren't tried.", "definitions": "The substitution energy is that of exchanging a host atom for the guest, with both elements as reservoirs. It and the binding count from any lower state to which the host relaxed once its atom was put back (host_settled_by_eV). A vacancy's formation energy is against its own element too. The binding is positive where the guest makes the vacancy cheaper to form. The barrier is the path's top over its start. The activation over the host's own atom is the guest's barrier, less that atom's on the same hop and less the binding. An element's reference is its crystal, relaxed in each functional: rhombohedral Sb; body-centred cubic Ta. A rate is (kT/h) exp(−barrier/kT), with that prefactor assumed, for a guest that is already at the start. It ignores the hop back, and so is no rate of diffusion. Neighbours lie within 0.45 Å of the sum of the two covalent radii. Charges and volumes are Bader's, and are null where the program warned of unstable basins at or beside the guest, and for Be, whose charges proved erratic. Moments are Hirshfeld's, and in a host that is otherwise no magnet a small one on the cell alone may be an artefact. atoms_near lists those within 3.6 Å of the guest, by their x, y and z from it in Å. band is at the one k-point, and gives each image's distance of the guest from its start in Å, and its energy in eV. Of the other bands, an unfinished one was usually stopped as too high, so its top is no saddle, and one to no well ends under 0.05 eV below its top. band's_warnings are the program's own codes. estimated_change_at_a_relaxed_volume_eV comes from the pressures and the bulk modulus, and isn't included in any value.", "lab_check": "This sort of host hasn't been checked. In metallic glasses, changes between guests in the main method's mean activation over the host's own atom missed those in measured activation energies of diffusion by 105% of their size.", "known_errors": "Sites differ, and one guest's barriers in one host scatter by a median 60% of their mean. A missed path leaves a barrier too high. Twice as many bowed paths from another seed moved 48 barriers by a mean of 0.000 eV (0.0% of their mean size). Going from the one k-point to the mesh moved 1309 barriers of voids and vacancies by a mean of 0.05 eV (5% of their mean size), and a 3×3×3 mesh then moved 16 voids' barriers by a mean of 0.02 eV (1% of their mean size). VASP's r²SCAN, on the same structures, differed from 23 barriers by a mean of 0.005 eV (0.5% of their mean size). The test of a top's order left 13 voids' barriers unchanged, 12 of them in metallic glasses. Three more, in trial cells of nitrides, gave no comparison, as the repeat found a lower start. No larger cell was tried.", "the_host": {"cells": "3 periodic cells with no surface, chosen from four or five for a low energy and no strong Bragg peak, though so small a cell can be partly ordered or demixed. Learned potentials quenched them from the melt (NEP89, under 1 GPa, at about 600 K/ps; PET-MAD-S 1.6 at about 300 K/ps), with springs to keep hot anions from pairing. The learned PET-MAD-S 1.6 annealed each briefly and kept whichever of 430 or more local disturbances, swaps of unlike atoms among them, lowered it, and r²SCAN relaxed it to about zero stress. Such a glass can still settle further, and a deposited film can be more porous, less pure or crystalline.", "atoms_in_a_cell": {"N": 56, "Ta": 56}, "in_r²SCAN_without_spin": {"density_g_cm3": 13.41, "one_cell's_rough_bulk_modulus_GPa": 250, "states_at_the_Fermi_level_per_eV_and_atom": 0.26, "mean_Bader_charges_e": {"N": -1.7, "Ta": 1.7}}}, "over_the_hops": {"on_Ta_sites": {"substitution_energy_eV": {"count": 4, "mean": {"r²SCAN": 4.36, "PBEsol": 4.12, "RPBE": 3.9}, "r²SCAN's_range": [2.93, 5.36], "r²SCAN's_standard_error": 0.51, "methods'_agreement_beyond_0.05_eV": {"on_each_member's_sign": {"agree": 4, "disagree": 0}, "on_each_pair's_order": {"agree": 6, "disagree": 0}}}, "activation_over_the_host's_own_atom_eV": {"count": 2, "mean": {"r²SCAN": -2.14, "PBEsol": -2.23, "RPBE": -1.97}, "r²SCAN's_range": [-2.43, -1.84], "r²SCAN's_standard_error": 0.3, "methods'_agreement_beyond_0.05_eV": {"on_each_member's_sign": {"agree": 2, "disagree": 0}, "on_each_pair's_order": {"agree": 1, "disagree": 0}}}}}, "hops": [{"hop": 1, "cell": 1, "between_sites_of": "Ta", "no_barrier": "From both sites the guest relaxed to within 1 Å of one place, so it makes no hop between them.", "no_binding": "The guest's places with and without the vacancy are 2.7 Å apart, so the difference between two sites would count as binding.", "doubts": ["At the start, the guest lies over 1 Å from its place in the hop of the host's own atom."], "substitution_energy_eV": {"r²SCAN": 4.64, "PBEsol": 4.51, "RPBE": 4.24}, "barrier_of_the_host's_own_atom_eV": {"r²SCAN": 1.26, "PBEsol": 1.33, "RPBE": 1.25}, "vacancy's_formation_energy_with_no_guest_eV": {"r²SCAN": 1.42, "PBEsol": 1.67, "RPBE": 1.04}, "in_r²SCAN": {"with_no_vacancy": {"distance_from_the_site_Å": 0.2, "neighbours": {"N": {"count": 4, "shortest_Å": 2.15, "mean_Å": 2.31}, "Ta": {"count": 9, "shortest_Å": 2.78, "mean_Å": 3.14}}, "charge_e": 0.83, "volume_Å³": 16.9, "moment_μB": 0.0}, "at_the_start": {"neighbours": {"Ta": {"count": 6, "shortest_Å": 2.9, "mean_Å": 3.11}}, "charge_e": -0.66, "volume_Å³": 31.0, "moment_μB": 0.0, "atoms_near": "N -0.30 2.54 1.32; Ta 2.06 1.76 -1.03; N 2.83 -0.16 -0.62; N -1.20 -0.79 -2.58; Ta -1.73 2.43 -0.14; Ta -1.85 -2.19 -0.91; Ta 1.37 1.40 2.30; N -0.21 0.23 3.15; Ta -0.11 0.97 -3.07; N -1.70 2.11 -2.15; Ta 0.55 -1.88 -2.91; N 1.87 -2.53 -1.60; N -0.94 -3.39 0.61"}}}, {"hop": 2, "cell": 2, "between_sites_of": "Ta", "substitution_energy_eV": {"r²SCAN": 5.36, "PBEsol": 5.24, "RPBE": 4.9}, "activation_over_the_host's_own_atom_eV": {"r²SCAN": -2.43, "PBEsol": -2.72, "RPBE": -2.32}, "barrier_of_the_host's_own_atom_eV": {"r²SCAN": 1.63, "RPBE": 1.68}, "vacancy's_formation_energy_with_no_guest_eV": {"r²SCAN": 2.39, "PBEsol": 2.97, "RPBE": 1.88}, "in_r²SCAN": {"with_no_vacancy": {"distance_from_the_site_Å": 0.1, "neighbours": {"N": {"count": 4, "shortest_Å": 2.08, "mean_Å": 2.25}, "Ta": {"count": 9, "shortest_Å": 2.95, "mean_Å": 3.2}}, "charge_e": 1.28, "volume_Å³": 16.0, "moment_μB": 0.0}, "at_the_start": {"neighbours": {"N": {"count": 2, "shortest_Å": 2.09, "mean_Å": 2.09}, "Ta": {"count": 6, "shortest_Å": 2.77, "mean_Å": 3.25}}, "charge_e": 1.03, "volume_Å³": 19.9, "moment_μB": 0.0, "atoms_near": "N 1.86 0.36 -0.87; N -1.43 1.51 0.28; N -1.32 -2.21 0.76; Ta -0.51 -2.41 -1.25; N 1.78 1.33 1.72; N 2.19 -1.43 1.44; Ta 0.55 -2.69 1.49; N 0.54 -1.50 -2.75; N -0.58 0.81 3.05; N 0.62 2.60 -2.01; Ta 1.44 -0.28 3.02; Ta 3.31 0.23 0.75; Ta -1.58 -1.08 2.82; Ta 2.44 -0.93 -2.21"}, "at_the_top": {"neighbours": {"N": {"count": 2, "shortest_Å": 2.06, "mean_Å": 2.07}, "Ta": {"count": 4, "shortest_Å": 2.77, "mean_Å": 3.28}}, "charge_e": 1.17, "volume_Å³": 20.3, "moment_μB": 0.0, "atoms_near": "N -1.36 1.37 0.72; N 2.01 0.16 -0.50; N -1.18 -2.21 1.17; Ta -0.41 -2.61 -0.82; N 0.67 2.32 -1.60; N 0.63 -1.76 -2.37; N 1.86 1.11 2.11; N 2.24 -1.61 1.82; Ta 2.53 -1.15 -1.83; N -2.82 0.47 -1.84; Ta 0.64 -2.87 1.88; N -0.51 0.59 3.43; Ta -3.01 1.80 -0.39; N -2.33 -2.32 -1.34; Ta 3.38 0.03 1.15"}, "moving_most_across_the_top": "the guest", "at_the_end": {"neighbours": {"N": {"count": 3, "shortest_Å": 2.09, "mean_Å": 2.1}, "Ta": {"count": 5, "shortest_Å": 3.0, "mean_Å": 3.28}}, "charge_e": 1.67, "volume_Å³": 16.9, "moment_μB": 0.0}, "jump_Å": 1.42, "neighbours_left_behind": 4, "other_atoms_that_moved_over_1_Å": [], "band": [[0.0, 0.0], [0.1, 0.01], [0.3, 0.1], [0.5, 0.15], [0.6, 0.07], [0.8, -0.16], [0.9, -0.44], [1.1, -0.69], [1.3, -0.9], [1.4, -0.98], [1.4, -1.0]], "moved_with_spin": false, "rise_in_the_cell's_pressure_from_start_to_top_GPa": -0.03, "estimated_change_at_a_relaxed_volume_eV": {"barrier": 0.0}}}, {"hop": 3, "cell": 2, "between_sites_of": "Ta", "doubts": ["Some of these results are doubtful; see the notes after them."], "substitution_energy_eV": {"r²SCAN": 4.5, "PBEsol": 4.04, "RPBE": 3.95}, "activation_over_the_host's_own_atom_eV": {"r²SCAN": -1.84, "PBEsol": -1.74}, "barrier_of_the_host's_own_atom_eV": {"r²SCAN": 1.21, "PBEsol": 1.28, "RPBE": 1.1}, "vacancy's_formation_energy_with_no_guest_eV": {"r²SCAN": 2.35, "PBEsol": 2.76, "RPBE": 1.87}, "in_r²SCAN": {"with_no_vacancy": {"distance_from_the_site_Å": 0.4, "neighbours": {"N": {"count": 2, "shortest_Å": 2.28, "mean_Å": 2.32}, "Ta": {"count": 9, "shortest_Å": 2.87, "mean_Å": 3.14}}, "charge_e": 0.64, "volume_Å³": 19.0, "moment_μB": 0.0}, "at_the_start": {"neighbours": {"N": {"count": 2, "shortest_Å": 2.1, "mean_Å": 2.1}, "Ta": {"count": 5, "shortest_Å": 2.9, "mean_Å": 3.1}}, "charge_e": 1.02, "volume_Å³": 19.2, "moment_μB": 0.0, "atoms_near": "N 0.26 -1.71 -1.19; N 0.34 1.79 -1.04; N -2.32 1.16 0.05; N 0.27 -2.35 1.55; Ta -1.22 -2.62 0.22; Ta 1.82 -2.26 0.11; N 2.89 -0.58 -0.47; Ta 2.52 0.30 1.58; N -1.42 0.08 2.85; Ta -1.32 2.87 -0.81; N 1.33 -0.53 2.98; N -1.14 -0.18 -3.14; Ta 1.90 2.86 0.06; N 1.65 2.13 2.22; Ta -2.34 1.86 2.00"}, "at_the_top": {"neighbours": {"N": {"count": 3, "shortest_Å": 2.04, "mean_Å": 2.11}, "Ta": {"count": 7, "shortest_Å": 2.86, "mean_Å": 3.23}}, "charge_e": 1.45, "volume_Å³": 17.0, "moment_μB": 0.0, "atoms_near": "N -0.69 -1.82 0.63; N -0.29 1.83 0.98; N 1.74 -0.58 1.21; N -2.00 -0.46 -1.54; Ta -0.27 -0.03 -2.85; N 2.11 2.13 -0.13; N 1.65 -0.65 -2.52; Ta 0.24 3.02 -0.86; Ta -1.54 -2.40 -1.33; Ta 1.09 -2.42 1.87; Ta -2.09 2.55 0.68; Ta 3.20 0.72 0.81; Ta -2.65 1.38 -1.80; N -2.90 0.87 1.75; Ta 2.35 1.43 -2.25"}, "moving_most_across_the_top": "N, 5.0 Å from the guest", "at_the_end": {"neighbours": {"N": {"count": 4, "shortest_Å": 2.03, "mean_Å": 2.19}, "Ta": {"count": 6, "shortest_Å": 2.8, "mean_Å": 3.18}}, "charge_e": 1.52, "volume_Å³": 16.3, "moment_μB": 0.0}, "jump_Å": 1.92, "neighbours_left_behind": 4, "other_atoms_that_moved_over_1_Å": [], "band": [[0.0, 0.0], [0.6, 0.28], [0.9, 0.17], [0.9, 0.37], [0.9, 0.28], [1.1, 0.38], [1.7, 0.0], [1.7, 0.02], [1.8, 0.39], [1.9, 0.17]], "band's_warnings": ["neb_end_point"], "moved_with_spin": false, "rise_in_the_cell's_pressure_from_start_to_top_GPa": 0.62, "estimated_change_at_a_relaxed_volume_eV": {"barrier": -0.05}}, "notes_on_the_results": {"doubts": ["At the start, a host atom lies over 1 Å from its place in the hop of the host's own atom."]}}, {"hop": 4, "cell": 3, "between_sites_of": "Ta", "no_barrier": "The guest hardly rests at its start, as its path rises by under 0.05 eV, on the band or in the single points.", "no_binding": "The pair falls from its start with hardly any barrier, so that is no resting place.", "doubts": ["Some of these results are doubtful; see the notes after them."], "substitution_energy_eV": {"r²SCAN": 2.93, "PBEsol": 2.68, "RPBE": 2.51}, "barrier_of_the_host's_own_atom_eV": {"r²SCAN": 2.21, "PBEsol": 2.28, "RPBE": 2.02}, "vacancy's_formation_energy_with_no_guest_eV": {"PBEsol": 2.16, "RPBE": 1.32}, "in_r²SCAN": {"with_no_vacancy": {"distance_from_the_site_Å": 0.3, "neighbours": {"N": {"count": 2, "shortest_Å": 2.22, "mean_Å": 2.35}, "Ta": {"count": 9, "shortest_Å": 2.81, "mean_Å": 3.07}}, "charge_e": 0.14, "volume_Å³": 19.2, "moment_μB": 0.0}, "at_the_start": {"neighbours": {"N": {"count": 1, "shortest_Å": 2.26, "mean_Å": 2.26}, "Ta": {"count": 6, "shortest_Å": 2.83, "mean_Å": 2.97}}, "charge_e": -0.07, "volume_Å³": 24.0, "moment_μB": 0.0}}, "notes_on_the_results": {"doubts": ["At the start, a host atom lies over 1 Å from its place in the hop of the host's own atom."]}}], "run_times": ["r²SCAN relaxations and elastic bands in our DFT code, for a hop into a vacancy, 4 runs (111 atoms): 43 to 79 s each on one H200.", "searches for lower electronic states, and single points in r²SCAN, PBEsol and RPBE, in our DFT code, 5 runs (111 to 112 atoms): 43 to 142 s each on one H200.", "a search for paths on the learned potential PET-MAD-S 1.6, 4 runs (111 atoms): 431 to 809 s each on 4 vCPUs (AMD EPYC, Intel Xeon).", "r²SCAN relaxations and elastic bands in our DFT code, for a hop into a vacancy, 4 runs (111 atoms): 1,352 to 2,001 s each on 16 vCPUs (Intel Xeon 6975P-C, Intel Xeon Platinum 8259CL).", "searches for lower electronic states, and single points in r²SCAN, PBEsol and RPBE, in our DFT code, 6 runs (111 to 112 atoms): 44 to 138 s each on one H100.", "r²SCAN relaxations in our DFT code, of a guest on the host's site, 4 runs (112 atoms): 176 to 251 s each on 8 vCPUs (AMD EPYC).", "searches for lower electronic states, and single points in r²SCAN, PBEsol and RPBE, in our DFT code, 4 runs (112 atoms): 806 to 982 s each on 16 vCPUs (AMD EPYC).", "r²SCAN relaxation of an element's crystal in our DFT code, 2 runs (1 to 2 atoms): 11 to 18 s each on 8 vCPUs (AMD EPYC).", "PBEsol relaxation of an element's crystal in our DFT code, 2 runs (1 to 2 atoms): 8 to 12 s each on 8 vCPUs (AMD EPYC).", "RPBE relaxation of an element's crystal in our DFT code, 2 runs (1 to 2 atoms): 9 to 16 s each on 8 vCPUs (AMD EPYC)."]}